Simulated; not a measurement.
{"formula": "WO3", "space_group": "Pm", "property": "electric field gradients and quadrupole couplings", "method": {"name": "r²SCAN", "program": "dft", "known_error": "In our tests on 74 crystals, 83 quadrupole couplings of various elements lay typically 10% from the measured ones, and within 25% four times in five, though small ones can be far off."}, "notes": ["The gradients are for atoms at rest. Vzz is the tensor's principal value of largest size. A coupling is the size of eQVzz/h, for the isotope's tabulated quadrupole moment Q (Stone, IAEA, INDC(NDS)-0833, 2021). A site's number counts its element's sites in the structure's order.", "Spin–orbit coupling is left out, which can move the gradients at and beside W. In our tests it moved some heavy elements' by next to nothing, and Bi's in Bi₂Se₃ by over half.", "The remaining notes are on the crystal's structure and ground state.", "In a wide-gap oxide of Ti, V, Nb, Ta, Mo or W, the gap in r²SCAN is typically 0 to 15% below the measured edge of absorption, by our tests.", "With spin–orbit coupling a gap in r²SCAN is usually too narrow, so it needn't be nearer the real one than the gap without."], "caution": "Some of these results are doubtful; see the notes after them.", "structure": {"cell": {"a": 7.648, "b": 7.25, "c": 8.109, "beta": 100.1}, "sites": [["W", "1a", 0, 0, 0], ["W", "1a", 0.4863, 0, 0.0336], ["W", "1b", 0.5998, 0.5, 0.6068], ["W", "2c", 0.2194, 0.2549, 0.6977], ["W", "2c", 0.8427, 0.2444, 0.3269], ["O", "1a", 0.2333, 0, 0.6457], ["O", "1a", 0.2919, 0, 0.1196], ["O", "1a", 0.7708, 0, 0.9365], ["O", "1a", 0.865, 0, 0.4137], ["O", "1b", 0.2127, 0.5, 0.7809], ["O", "1b", 0.7062, 0.5, 0.808], ["O", "1b", 0.8517, 0.5, 0.2741], ["O", "2c", 0.0515, 0.2924, 0.5176], ["O", "2c", 0.0731, 0.1794, 0.8594], ["O", "2c", 0.4074, 0.3259, 0.5945], ["O", "2c", 0.4257, 0.185, 0.8882], ["O", "2c", 0.6419, 0.18, 0.1864], ["O", "2c", 0.7104, 0.3208, 0.4971], ["O", "2c", 0.9911, 0.1818, 0.1766]], "relaxed_in": "r²SCAN", "starting_structure": "a calculated one from the Materials Project"}, "values": {"sites": {"W1": {"Vzz_1e21_V_per_m2": 26.1, "asymmetry": 0.85}, "W2": {"Vzz_1e21_V_per_m2": 35.9, "asymmetry": 0.03}, "W3": {"Vzz_1e21_V_per_m2": 32.1, "asymmetry": 0.17}, "W4": {"Vzz_1e21_V_per_m2": -14.0, "asymmetry": 0.26}, "W5": {"Vzz_1e21_V_per_m2": -17.1, "asymmetry": 0.88}, "O1": {"Vzz_1e21_V_per_m2": 2.7, "asymmetry": 0.99, "isotope": "17O", "quadrupole_coupling_size_MHz": 1.67, "highest_NQR_line_MHz": 0.442}, "O2": {"Vzz_1e21_V_per_m2": 2.61, "asymmetry": 0.5, "Vzz_axis": "at 44° to its shortest bond (to W)", "isotope": "17O", "quadrupole_coupling_size_MHz": 1.62, "highest_NQR_line_MHz": 0.464}, "O3": {"Vzz_1e21_V_per_m2": -1.47, "asymmetry": 0.98, "isotope": "17O", "quadrupole_coupling_size_MHz": 0.907, "highest_NQR_line_MHz": 0.241}, "O4": {"Vzz_1e21_V_per_m2": 3.82, "asymmetry": 0.81, "Vzz_axis": "along b", "isotope": "17O", "quadrupole_coupling_size_MHz": 2.37, "highest_NQR_line_MHz": 0.646}, "O5": {"Vzz_1e21_V_per_m2": 3.42, "asymmetry": 0.43, "Vzz_axis": "along b", "isotope": "17O", "quadrupole_coupling_size_MHz": 2.12, "highest_NQR_line_MHz": 0.615}, "O6": {"Vzz_1e21_V_per_m2": -1.27, "asymmetry": 0.06, "Vzz_axis": "at 16° to its shortest bond (to W)", "isotope": "17O", "quadrupole_coupling_size_MHz": 0.786, "highest_NQR_line_MHz": 0.236}, "O7": {"Vzz_1e21_V_per_m2": 2.86, "asymmetry": 0.53, "Vzz_axis": "along b", "isotope": "17O", "quadrupole_coupling_size_MHz": 1.77, "highest_NQR_line_MHz": 0.507}, "O8": {"Vzz_1e21_V_per_m2": 2.71, "asymmetry": 0.37, "Vzz_axis": "at 12° to its shortest bond (to W)", "isotope": "17O", "quadrupole_coupling_size_MHz": 1.68, "highest_NQR_line_MHz": 0.49}, "O9": {"Vzz_1e21_V_per_m2": 3.75, "asymmetry": 0.13, "Vzz_axis": "at 17° to its shortest bond (to W)", "isotope": "17O", "quadrupole_coupling_size_MHz": 2.32, "highest_NQR_line_MHz": 0.694}, "O10": {"Vzz_1e21_V_per_m2": 4.8, "asymmetry": 0.6, "Vzz_axis": "at 23° to its shortest bond (to W)", "isotope": "17O", "quadrupole_coupling_size_MHz": 2.97, "highest_NQR_line_MHz": 0.839}, "O11": {"Vzz_1e21_V_per_m2": 4.11, "asymmetry": 0.82, "Vzz_axis": "at 40° to its shortest bond (to W)", "isotope": "17O", "quadrupole_coupling_size_MHz": 2.54, "highest_NQR_line_MHz": 0.692}, "O12": {"Vzz_1e21_V_per_m2": 3.12, "asymmetry": 0.49, "Vzz_axis": "at 29° to its shortest bond (to W)", "isotope": "17O", "quadrupole_coupling_size_MHz": 1.93, "highest_NQR_line_MHz": 0.556}, "O13": {"Vzz_1e21_V_per_m2": 4.12, "asymmetry": 0.58, "Vzz_axis": "at 14° to its shortest bond (to W)", "isotope": "17O", "quadrupole_coupling_size_MHz": 2.55, "highest_NQR_line_MHz": 0.723}, "O14": {"Vzz_1e21_V_per_m2": 3.4, "asymmetry": 0.68, "Vzz_axis": "at 31° to its shortest bond (to W)", "isotope": "17O", "quadrupole_coupling_size_MHz": 2.1, "highest_NQR_line_MHz": 0.588}}}, "ground_state": {"method": "r²SCAN", "program": "dft", "energy_above_hull_meV_per_atom": 59, "magnetic_order": "none"}, "notes_on_the_results": {"notes": ["By Löwdin's projections, O10's p orbital along the axis of Vzz holds 1.55 electrons, and the two across it 1.66 each on average; O11's p orbital along the axis of Vzz holds 1.55 electrons, and the two across it 1.64 each on average; O13's p orbital along the axis of Vzz holds 1.56 electrons, and the two across it 1.66 each on average. These counts move charge from anions to cations, so they compare only between sites with like neighbours, and to about 0.03 electron. In our tests an imbalance of under 0.2 electron followed the gradient poorly.", "We haven't compared a gradient at W1, W2, W3, W4 and W5 with measurement, so the known error doesn't cover it.", "Where the asymmetry is near 1, Vzz's sign and axis say little.", "The remaining notes are on the crystal's structure and ground state.", "The crystal lies 59 meV per atom above another structure of this formula, a measured one (COD 2106293) in space group P-1."]}, "run_times": {"this_property": ["r²SCAN single point with electric field gradients (28 atoms, 90 k-points): 23 s on 16 vCPUs (AMD EPYC).", "r²SCAN single point (28 atoms, 90 k-points): 33 s on 16 vCPUs (AMD EPYC).", "Together these used 15 vCPU-minutes."]}}